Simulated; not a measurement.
{"formula": "Na2UF8", "space_group": "I4/mmm", "property": "Bader charges", "method": {"name": "r²SCAN, with Bader's analysis of the density", "program": "our DFT code", "known_error": "In our tests on over 100 crystals, our DFT code's and VASP's mean charges of an element differed by 0.01 e in the median, and by about 0.3 e at most, in perchlorates, where our DFT code's match a calculation with all the electrons."}, "notes": ["A Bader charge is not an oxidation state: in a salt it's usually smaller, and in an alloy it also counts how the atoms share the space.", "Our own script averages the atoms' charges, and gives any maximum of the density on a bond between two like atoms of a non-metal or metalloid to those atoms.", "The values leave out spin–orbit coupling.", "The remaining notes are on the crystal's structure and ground state.", "In our tests against measurement, r²SCAN bound uranium's fluorides and chlorides too strongly, by 0.06 to 0.24 eV per atom, and most at its highest valences.", "Where empty 5f levels set the gap, that in r²SCAN can be far narrower than a hybrid functional's, and we haven't tested it against measurement.", "With spin–orbit coupling a gap in r²SCAN is usually too narrow, so it needn't be nearer the real one than the gap without."], "values": {"mean_charges_e": {"Na": 0.92, "U": 3.34, "F": -0.65}, "mean_basin_volumes_Å3": {"Na": 8.2, "U": 13.3, "F": 15.2}}, "structure": {"cell": {"a": 5.497, "c": 10.466}, "sites": [["Na", "4d", 0, 0.5, 0.25], ["U", "2a", 0, 0, 0], ["F", "16m", 0.2215, 0.2215, 0.1182]], "relaxed_in": "r²SCAN", "starting_structure": "a calculated one from the Materials Project"}, "ground_state": {"method": "r²SCAN", "program": "our DFT code", "energy_above_hull_meV_per_atom": 0, "magnetic_order": "none"}, "notes_on_the_results": {"notes": ["The basins leave out 4% of the cell, where the density is under 0.001 electrons per bohr³."]}, "run_times": {"this_property": ["Our DFT code, r²SCAN single point with Bader charges (11 atoms, 245 k-points): 10 s on 4 vCPUs (AMD EPYC)."]}}